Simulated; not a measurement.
{"formula": "K2InPuCl6", "space_group": "P2_1/c", "property": "effective masses", "method": {"name": "r²SCAN+rVV10 without spin–orbit coupling or phonons, as the bare bands' conductivity masses, averaged over each edge's carriers at 300 K", "program": "The DFT code and BoltzTraP2 26.3.1"}, "notes": ["A carrier's mass is the harmonic mean over directions.", "The distance to the next band is the least at one k-point, among the states within 0.1 eV of the edge.", "A density-of-states mass is that of one band with both spins which would hold as many carriers.", "The moments are held in their order, which a real crystal may have lost at 300 K. Another order, even of nearly the same energy, can halve or double a heavy mass.", "Values are capped at 50 mₑ. A heavier mass is only rough, and the interpolation's noise can make it far too light.", "In reality an actinide's 5f bands are much changed by spin–orbit coupling and by correlation, which are left out, so the figures for any edge that is made of them are only a rough guide.", "Coordinates of k are in the reciprocal axes of the conventional cell.", "The remaining notes are on the crystal's structure and ground state.", "A partly filled 5f shell has several states in r²SCAN, and a calculation can end in one that is up to 0.1 eV per atom above the lowest, with another gap and another ranking of the magnetic orders.", "r²SCAN puts the filled 5f levels of plutonium too high and the empty ones too low, so the real gap may be much wider than r²SCAN's, as it was by 1.5 to 2 eV in our tests of three dioxides.", "With spin–orbit coupling a gap in r²SCAN+rVV10 is usually too narrow, so it needn't be nearer the real one than the gap without.", "r²SCAN+rVV10 can choose the wrong magnetic order, or give one to a crystal that really has none."], "caution": "Some of these results are doubtful; see the notes after them.", "structure": {"cell": {"a": 7.347, "b": 8.091, "c": 12.214, "beta": 121.65}, "sites": [["K", "4e", 0.2004, 0.088, 0.7393], ["In", "2a", 0, 0, 0], ["Pu", "2d", 0.5, 0, 0.5], ["Cl", "4e", 0.1431, 0.1685, 0.4454], ["Cl", "4e", 0.2565, 0.7179, 0.4148], ["Cl", "4e", 0.4182, 0.0733, 0.2619]], "relaxed_in": "r²SCAN+rVV10", "starting_structure": "a calculated one from the Alexandria database"}, "values": {"electron_mass_mₑ": 25, "electron_masses_by_direction_mₑ": {"along b": 16, "along a": 20, "normal to the ab plane": "over 50"}, "electron_density_of_states_mass_mₑ": 13, "effective_density_of_conduction_states_at_300_K_per_cm3": 1.1e+21, "conduction_bottom_at": "zone-boundary point k = (0.5, 0.5, −0.5)", "distance_to_the_next_conduction_band_of_its_spin_eV": 0.0, "distance_to_the_conduction_bottom_of_the_other_spin_eV": 1.62, "hole_mass_mₑ": "over 50", "hole_masses_by_direction_mₑ": {"along a": "over 50", "normal to the ab plane": "over 50", "along b": "over 50"}, "hole_density_of_states_mass_mₑ": 24, "effective_density_of_valence_states_at_300_K_per_cm3": 3e+21, "valence_top_at": "Γ", "distance_to_the_next_valence_band_of_its_spin_eV": 0.0, "distance_to_the_valence_top_of_the_other_spin_eV": 0.92}, "ground_state": {"method": "r²SCAN+rVV10", "program": "dft", "energy_above_hull_meV_per_atom": 64, "magnetic_order": "ferromagnetic", "kind_of_order_is_decided_in_this_method": false}, "notes_on_the_results": {"notes": ["Electrons, whose edge lies at the zone-boundary point k = (0.5, 0.5, −0.5): 16.5 mₑ along b, 19.7 along a and 110 normal to the ab plane, with a harmonic mean of 24.9. Their density-of-states mass, that of one band with both spins which would hold as many carriers as all their valleys do, is 12.7 mₑ. Two bands of one spin meet at the edge, to within 5 meV. The other spin's edge lies about 1.62 eV higher.", "The valence band comes within 0.02 eV of its top at the zone-boundary point k = (0.5, 0.5, −0.5) too.", "Holes, whose edge lies at Γ: 8900 mₑ along a, 34000 normal to the ab plane and 43000 along b, with a harmonic mean of 18000. Their band comes within 0.02 eV of that edge at the zone-boundary point k = (0.5, 0.5, −0.5), where the gap counts as direct. Their density-of-states mass, that of one band with both spins which would hold as many carriers as all their valleys do, is 24.3 mₑ. Two bands of one spin meet at the edge, to within 5 meV. The other spin's edge lies about 0.92 eV lower.", "HSE06 puts the valence top at zone-boundary point k = (0, 0.5, 0.5), so the holes' masses may differ from these.", "The gap of these bands, 1.13 eV, is well under HSE06's, 3.11, so their edges may be other states than the real ones, or have other shapes.", "The remaining notes are on the crystal's structure and ground state.", "The ground state's moments on plutonium are the spins alone, without the orbital moments that spin–orbit coupling brings. The real moments on plutonium, and their order, may be quite different, or they may vanish.", "The magnetic order is undecided, since the lowest states are too close to rank with confidence. The spins lie 7.3 Å or more apart and hardly couple, so they would be paramagnetic at all but the lowest temperatures."], "on_the_method": {"known_error": "We have no test on magnets or on bands as narrow as its electrons' and holes', whose masses depend strongly on the functional, and whose real carriers often hop as small polarons."}}, "run_times": {"this_property": ["r²SCAN+rVV10 single point with band energies, 5 runs (20 atoms, 72 k-points, spin-polarised): from 2.6 min (bands at 1 k-point) to 6.5 min (bands at 320 k-points) on 16 vCPUs (Intel Xeon), summing to 21 min.", "BoltzTraP2, band interpolation and Boltzmann transport (20 atoms, 12 bands, 124 irreducible k-points): 4 s on 4 vCPUs (AMD EPYC).", "Together these used 5.5 vCPU-hours."]}}